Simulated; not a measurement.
{"formula": "Tl4CdV5O15Cl", "space_group": "P4", "property": "band gap", "method": {"name": "HSE06, without phonons or spin–orbit coupling, but for the values that name the coupling", "program": "dft", "known_error": "In our tests on 25 oxides of early transition metals to which it gave 2 to 4 eV, HSE06 missed the measured gap, mostly an edge of absorption, by 0.4 eV on average, and was usually too wide."}, "notes": ["The change that spin–orbit coupling makes to the gap is from HSE06 made self-consistent with it.", "In our tests on five halides of Tl or Pb, HSE06's gap with the coupling was 0.4 to 1.0 eV narrower than the measured one."], "structure": {"cell": {"a": 9.127, "c": 5.489}, "sites": [["Tl", "4d", 0.163, 0.3167, 0], ["Cd", "1a", 0, 0, 0.5828], ["V", "1b", 0.5, 0.5, 0.541], ["V", "4d", 0.1431, 0.6199, 0.5216], ["O", "1b", 0.5, 0.5, 0.2533], ["O", "2c", 0, 0.5, 0.6265], ["O", "4d", 0.1168, 0.7874, 0.6409], ["O", "4d", 0.1425, 0.6278, 0.224], ["O", "4d", 0.3092, 0.5516, 0.6317], ["Cl", "1a", 0, 0, 0.1105]], "relaxed_in": "r²SCAN", "starting_structure": "a measured one from the Crystallography Open Database"}, "values": {"band_gap_eV": 2.9, "gap_type": "indirect, but nearly direct", "valence_top_at": "Γ", "conduction_bottom_at": "Z", "least_direct_gap_eV": 2.91, "least_direct_gap_at": "Γ", "band_gap_with_spin_orbit_eV": 2.89, "gap_type_with_spin_orbit": "direct, or nearly so", "least_direct_gap_with_spin_orbit_eV": 2.89}, "ground_state": {"method": "r²SCAN", "program": "dft", "energy_above_hull_meV_per_atom": 0, "band_gap_eV": 2.0, "band_gap_with_spin_orbit_eV": 2.0, "magnetic_order": "none"}, "run_times": {"this_property": ["HSE06 single point with band energies, 2 runs (26 atoms): 24 s (8 k-points, bands at 1 k-point) and 68 s (45 k-points, bands at 7 k-points) on 16 vCPUs (AMD EPYC).", "HSE06+SOC single point with band energies (26 atoms, 8 k-points, bands at 1 k-point): 70 s on 32 vCPUs (Intel Xeon).", "Together these used 62 vCPU-minutes."]}}